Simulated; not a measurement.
{"formula": "Ni6AlSn", "space_group": "P4/mmm", "property": "orbital make-up of the electronic states", "method": {"name": "r²SCAN, with Löwdin's projections of the states", "program": "our DFT code", "known_error": "In our tests on 61 crystals, our DFT code and VASP agreed within 0.05 eV on a centre and 1 point on a share nine times in ten, but another choice of orbitals often changes a share by 10 to 60% of itself, and typically moves a centre by 0.1 eV, or by 0.3 for an early metal's d and 0.7 for a metal's p."}, "notes": ["Our DFT code projects the states on free atoms' orbitals, made orthogonal by Löwdin's method, and our own script averages over energy, so counts and shares are approximate.", "A shell's centre is the mean energy of the middle 80% of its filled states, over all its element's atoms, and its marks are the means around their 10% and 90% points. Its count includes its share of the bonds, so a formally empty shell has one too.", "Energies are from the Fermi level, and states are counted down to −12 eV, or −17 for Al 3p, Sn 5s and Sn 5p. A shell may have gaps between its marks, so its centre is a mean and needn't be a level. Weight in a distant band can pull a mark far out, and the centre too.", "Densities of states are of both spins, and are converged to about 5%, except beside narrow peaks and in dips. Those at the Fermi level are averaged over about 0.1 eV, so beside a steep edge they take in its tail.", "The rest of the states lies in shells that aren't named, such as most elements' outer s, or in no orbital, as between the atoms. Most metals' empty p shells aren't projected on, so their neighbours' counts and shares take in part of that weight.", "These states are calculated without spin–orbit coupling, which would split Sn 5p.", "The remaining notes are on the crystal's structure and ground state.", "r²SCAN can give a metal moments that are too large, or that the real one lacks, and can choose the wrong order."], "caution": "The crystal's structure or ground state is in some doubt; see the notes after the results.", "values": {"filled_shells": {"Ni 3d": {"electrons_per_atom": 8.9, "centre_eV": -1.93, "lower_mark_eV": -3.7, "upper_mark_eV": -0.7}, "Al 3p": {"electrons_per_atom": 2.4, "centre_eV": -4.28, "lower_mark_eV": -7.3, "upper_mark_eV": -1.8}, "Sn 5s": {"electrons_per_atom": 1.5, "centre_eV": -8.46, "lower_mark_eV": -10.8, "upper_mark_eV": -2.5}, "Sn 5p": {"electrons_per_atom": 2.9, "centre_eV": -4.6, "lower_mark_eV": -7.4, "upper_mark_eV": -2.0}}, "states_at_the_fermi_level_per_eV_per_atom": 0.41, "mean_states_per_eV_per_atom_in_ranges_from_the_fermi_level": {"−1.5 to 0 eV": 2.04, "−0.3 to 0 eV": 0.71, "0 to 0.3 eV": 0.54, "0 to 1.5 eV": 0.43}, "shares_at_the_fermi_level_percent": {"Ni 3d": 79, "Sn 5p": 5, "Al 3p": 4, "Sn 5s": 2, "the rest": 10}, "states_at_the_fermi_level_per_eV_per_atom_of_its_element": {"Ni 3d": 0.43, "Al 3p": 0.12, "Sn 5s": 0.073, "Sn 5p": 0.17}}, "structure": {"cell": {"a": 3.622, "c": 7.177}, "sites": [["Ni", "1a", 0, 0, 0], ["Ni", "1b", 0, 0, 0.5], ["Ni", "4i", 0, 0.5, 0.2362], ["Al", "1c", 0.5, 0.5, 0], ["Sn", "1d", 0.5, 0.5, 0.5]], "relaxed_in": "r²SCAN", "starting_structure": "a calculated one, made by putting other elements into a structure from the Materials Project or the Crystallography Open Database and relaxing it with the learned potential PET-OMat"}, "ground_state": {"method": "r²SCAN", "program": "our DFT code", "energy_above_hull_meV_per_atom": 12, "magnetic_order": "antiferromagnetic", "kind_of_order_is_decided_in_this_method": false}, "notes_on_the_results": {"notes": ["Within 1.5 eV of the Fermi level the density of states, per eV and atom and averaged over about 0.1 eV, is highest (3.38) at −1.20 eV. It stays above half of that from −1.58 to −0.63 eV, which reaches beyond those 1.5 eV. Within 1.5 eV of the Fermi level it is lowest (0.26) at +0.45 eV.", "The remaining notes are on the crystal's structure and ground state.", "The magnetic order is undecided, since the lowest states are too close to rank with confidence."]}, "run_times": {"this_property": ["Our DFT code, r²SCAN single point with density of states (16 atoms, 300 k-points, 1,620-point k-mesh for the density of states, spin-polarised): 41 s on 16 vCPUs (AMD EPYC)."]}}